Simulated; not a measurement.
{"formula": "C8H8I2", "space_group": "P2_1/c", "property": "Bader charges", "method": {"name": "r²SCAN+rVV10, with Bader's analysis of the density", "program": "our DFT code", "known_error": "In our tests on over 100 crystals, our DFT code's and VASP's mean charges of an element differed by 0.01 e in the median, and by about 0.3 e at most, in perchlorates, where our DFT code's match a calculation with all the electrons."}, "notes": ["Sites are numbered by element in the order of the structure's list, and are given only where an element's atoms differ by 0.05 e or more.", "A Bader charge is not an oxidation state: in a salt it's usually smaller, and in an alloy it also counts how the atoms share the space.", "Our own script averages the atoms' charges, and gives any maximum of the density on a bond between two like atoms of a non-metal or metalloid to those atoms.", "The values leave out spin–orbit coupling.", "The remaining notes are on the crystal's structure and ground state.", "In a crystal of molecules, the gap in r²SCAN+rVV10 was typically 35 to 45% narrower than by G₀W₀ in our tests.", "With spin–orbit coupling a gap in r²SCAN+rVV10 is usually too narrow, so it needn't be nearer the real one than the gap without."], "values": {"mean_charges_e": {"C": -0.06, "H": 0.07, "I": -0.03}, "charges_of_unlike_sites_e": {"C1": -0.04, "C2": 0.0, "C3": -0.04, "C4": -0.16}, "mean_basin_volumes_Å3": {"C": 10.7, "H": 6.7, "I": 43.8}}, "structure": {"cell": {"a": 9.068, "b": 4.53, "c": 11.217, "beta": 100.38}, "sites": [["C", "4e", 0.0164, 0.1934, 0.0977], ["C", "4e", 0.1249, 0.6543, 0.4745], ["C", "4e", 0.1397, 0.0418, 0.0722], ["C", "4e", 0.2551, 0.6761, 0.9498], ["H", "4e", 0.0299, 0.1528, 0.6732], ["H", "4e", 0.2492, 0.0757, 0.1281], ["H", "4e", 0.2248, 0.027, 0.3999], ["H", "4e", 0.34, 0.6361, 0.0299], ["I", "4e", 0.3816, 0.5795, 0.3305]], "relaxed_in": "r²SCAN+rVV10", "starting_structure": "a measured one from the Crystallography Open Database"}, "ground_state": {"method": "r²SCAN+rVV10", "program": "our DFT code", "energy_above_hull_meV_per_atom": 130, "magnetic_order": "none"}, "run_times": {"this_property": ["Our DFT code, r²SCAN+rVV10 single point with Bader charges (36 atoms, 80 k-points): 18 s on 16 vCPUs (AMD EPYC)."]}}